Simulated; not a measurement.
{"material": "amorphous SiO₂/largely crystalline HfO₂ with an oxide layer of 50% Ca and 50% U", "family": "dipole layers between amorphous silica and largely crystalline hafnia", "design": {"dopant": "U", "codopant": "Ca", "share": 50}, "added_cations_1e14_per_cm2": {"Ca": 3.63, "U": 3.63}, "method": "Learned potentials made this structure. NEP89 quenched the two films, and PET-MAD relaxed them, and then, with every mass set to 25 u, melted the middle of the stack at 5000 K, held it at 3200 K for 4.5 ps, cooled it to 1400 K in 9 ps and then to 100 K, and relaxed it. r²SCAN at 500 eV (PAW, Γ point, dipole correction) then relaxed it for up to 12 steps, towards 0.12 eV/Å. Atoms tagged 0 stayed where the potentials put them, and those tagged 2 moved as one body. The undoped stacks' and crystalline oxides' values were calculated beforehand in the DFT code, with the same PAW files. A threshold shift is the vacuum step of a blank, which is the same stack with a layer of HfO₂, less this stack's.", "check_against_measurements": "This method missed its check: for six elements, differences between mean shifts were 0.32 V off, where 0.25 was allowed and predicting no change gives 0.44. That supports a large change's direction, and not its size. The other quantities are unchecked. No measured shift was compared for Ca. No measured shift was compared for U.", "limits": "There is no silicon channel, gate metal or fixed charge, and the layer was put at the interface by hand. The potentials have no explicit long-range electrostatics. PET-MAD's energies favour large dipoles more than r²SCAN's do, so it probably exaggerates differences between layers. The slab's free faces can set its gap. The melt's height is fixed by an assumed volume for each oxide, which the added thickness mostly repeats.", "note": "This is one small glass. Its step scatters from glass to glass by 0.6 to 1.2 V, depending on the layer, so only the mean of many is a prediction. A state's shares are as the DFT code divides it among the atoms, and another division would give other shares.", "zero_of_the_shifts": "The blank only adds HfO₂ to HfO₂, which should shift nothing, yet its vacuum step lies 0.26 ± 0.05 V from that of the stack with no layer, for an unknown cause. So the zero of these shifts is unsure by about that much, and those from the blank were mostly more negative than the measured ones.", "threshold_shift_of_all_cells_V": {"mean": -0.321, "standard_error": 0.074, "cells": 124, "mean_from_the_stack_with_no_layer": -0.041}, "r2SCAN": {"vacuum_step_hafnia_less_silica_eV": -1.975, "slab_gap_eV": 0.836, "highest_filled_state_shares": {"Si": 0.04, "O": 0.94, "Hf": 0.0, "Ca": 0.01, "U": 0.0}, "lowest_empty_state_shares": {"Si": 0.0, "O": 0.1, "Hf": 0.01, "Ca": 0.0, "U": 0.89}, "threshold_shift_V": 1.124, "largest_force_left_eV_per_angstrom": 0.189, "dopants": {"Ca": {"effective_coordination_number": 4.79, "oxygen_bond_angstrom": 2.337, "share_of_its_oxygens_on_Si": 0.4, "share_of_its_oxygens_on_Hf": 0.33}, "U": {"effective_coordination_number": 3.65, "oxygen_bond_angstrom": 1.938, "share_of_its_oxygens_on_Si": 0.0, "share_of_its_oxygens_on_Hf": 0.56}}, "Si_O_Si_bridges": 44, "oxygens_on_one_Si": 8, "O_O_bonds": 0}, "structure_from_the_learned_potentials": {"cell_angstrom": [10.5, 10.5, 30.0], "elements": "Si O Si O O O O O O Si O O O O Si Si O Si O Si O O O O Si O Si Si O O Si O O Si Si Si O O O Si O Si O O O Si Si Si Si O O O O O O O O O O O Si Si O O Si O O Si O O O O O O O Hf Hf O O Hf O O O Hf O O Hf O Hf O O Hf O Hf O O Hf Hf O O Hf O O Hf O O O O Hf Hf Hf O O O O O Hf O Hf O O O O O O O O Hf Hf O O O Hf Hf Hf O O O O O O Hf Hf O O O O Ca O O O O O U Ca O O O O O O Ca U O U O Ca U", "tags": "000101000011010100011110011110011111011001010010000110010001110111100011112121111121212121212111112212112121222211122122222112111221221212221222111111111111111111111111", "positions_angstrom": [[9.522, 5.212, 6.646], [1.116, 10.161, 7.856], [8.882, 2.516, 6.639], [1.481, 9.954, 11.987], [2.77, 6.05, 5.813], [8.146, 3.183, 12.511], [8.828, 3.955, 5.862], [6.67, 3.954, 9.212], [2.35, 8.626, 5.931], [1.227, 9.735, 6.266], [9.558, 9.607, 14.604], [0.197, 7.766, 12.637], [7.623, 1.512, 6.372], [4.618, 8.171, 10.387], [9.323, 7.994, 6.585], [3.382, 4.419, 9.383], [2.025, 3.406, 5.551], [4.542, 7.228, 9.096], [2.175, 1.933, 7.601], [2.746, 0.349, 11.362], [6.553, 8.897, 18.346], [0.8, 1.847, 9.757], [0.275, 3.063, 12.0], [5.944, 7.46, 8.278], [6.15, 8.318, 6.898], [4.064, 10.163, 11.945], [9.407, 6.845, 12.214], [10.113, 8.066, 9.657], [2.774, 0.24, 9.737], [8.635, 5.38, 8.013], [1.447, 2.0, 6.144], [7.256, 9.465, 10.914], [6.091, 2.175, 11.172], [7.427, 8.651, 16.905], [9.418, 3.896, 11.842], [1.438, 2.784, 10.936], [1.71, 0.561, 5.423], [4.251, 3.095, 9.642], [5.201, 8.226, 13.173], [3.375, 7.465, 6.381], [9.518, 6.581, 5.803], [7.452, 1.767, 11.982], [7.717, 8.217, 6.478], [4.247, 5.742, 9.715], [3.365, 7.484, 8.007], [2.111, 4.739, 6.527], [1.42, 8.314, 11.73], [8.258, 4.146, 8.988], [6.875, 0.624, 7.538], [3.033, 4.495, 7.822], [9.944, 7.774, 8.091], [9.703, 5.28, 12.633], [8.464, 1.257, 10.793], [5.924, 9.937, 6.99], [8.842, 2.826, 8.237], [9.76, 9.583, 10.051], [4.935, 7.755, 5.926], [0.576, 4.932, 7.025], [10.242, 9.147, 5.897], [1.158, 7.901, 10.182], [8.28, 10.287, 10.047], [5.786, 2.655, 9.659], [5.98, 1.523, 8.53], [9.239, 7.047, 10.609], [4.284, 8.526, 11.925], [9.098, 4.296, 10.333], [0.949, 5.609, 17.268], [1.67, 0.915, 8.754], [10.326, 1.927, 6.267], [8.086, 10.448, 8.383], [2.071, 4.162, 10.332], [2.843, 7.775, 12.233], [10.424, 7.201, 18.986], [8.401, 1.373, 20.885], [1.437, 4.858, 24.572], [3.212, 7.958, 20.401], [8.442, 6.303, 23.042], [10.172, 10.351, 19.609], [6.435, 1.114, 18.937], [10.205, 2.239, 19.998], [10.346, 4.268, 19.648], [1.501, 1.462, 20.883], [6.685, 2.468, 22.566], [10.204, 8.436, 20.565], [1.431, 2.415, 24.509], [9.832, 6.298, 15.229], [3.186, 3.71, 24.148], [1.51, 6.616, 20.944], [6.687, 3.717, 24.153], [4.803, 0.114, 16.697], [4.94, 10.109, 24.569], [3.289, 2.396, 20.441], [10.184, 7.71, 22.551], [1.412, 5.538, 19.218], [0.71, 9.452, 17.251], [4.998, 9.05, 20.444], [1.556, 10.483, 18.748], [8.262, 0.176, 18.841], [6.69, 10.437, 22.755], [8.443, 10.115, 24.566], [4.882, 10.245, 18.677], [3.19, 5.181, 22.757], [3.19, 9.161, 18.62], [6.575, 7.839, 20.383], [10.187, 10.436, 22.745], [2.756, 4.104, 19.527], [3.185, 2.46, 22.561], [1.42, 8.024, 15.284], [4.94, 1.052, 23.046], [10.19, 8.964, 24.135], [1.438, 1.049, 23.034], [10.179, 2.464, 22.555], [0.993, 1.9, 18.436], [8.231, 9.051, 20.344], [8.446, 6.512, 20.795], [8.438, 2.422, 24.518], [4.94, 6.3, 23.045], [8.991, 1.944, 18.404], [3.192, 8.963, 24.139], [6.7, 7.716, 22.56], [3.194, 7.709, 22.556], [3.192, 10.433, 22.748], [4.934, 4.861, 24.577], [2.875, 2.66, 16.266], [6.512, 4.874, 14.578], [1.44, 7.667, 24.504], [3.518, 1.286, 18.747], [4.693, 5.182, 19.214], [0.179, 7.42, 16.78], [8.45, 7.672, 24.517], [6.689, 5.188, 22.763], [8.18, 10.118, 16.905], [8.438, 1.056, 23.04], [1.439, 6.295, 23.038], [6.598, 2.381, 20.508], [4.933, 2.418, 24.522], [7.643, 3.988, 19.947], [4.945, 7.668, 24.515], [8.439, 4.866, 24.573], [10.189, 5.182, 22.752], [4.889, 6.528, 20.932], [6.695, 8.965, 24.145], [10.186, 3.712, 24.144], [1.441, 10.109, 24.559], [6.473, 6.321, 18.955], [8.391, 4.777, 17.301], [8.139, 7.075, 13.153], [7.241, 9.117, 13.141], [1.584, 9.198, 20.524], [6.555, 8.327, 15.629], [4.936, 4.105, 17.569], [2.728, 10.379, 14.864], [6.436, 2.22, 16.222], [4.646, 2.311, 16.52], [8.428, 1.339, 15.22], [0.275, 1.357, 15.268], [2.53, 1.896, 11.764], [3.221, 6.567, 18.89], [4.9, 1.208, 20.987], [9.121, 3.645, 15.153], [5.016, 3.685, 20.492], [0.438, 3.2, 16.603], [8.496, 5.522, 18.982], [8.583, 7.524, 17.228], [8.223, 5.384, 14.821], [7.282, 0.892, 13.304], [4.373, 8.761, 15.22], [0.888, 10.008, 14.866]]}, "structure_after_r2SCAN": {"cell_angstrom": [10.5, 10.5, 30.0], "elements": "Si O Si O O O O O O Si O O O O Si Si O Si O Si O O O O Si O Si Si O O Si O O Si Si Si O O O Si O Si O O O Si Si Si Si O O O O O O O O O O O Si Si O O Si O O Si O O O O O O O Hf Hf O O Hf O O O Hf O O Hf O Hf O O Hf O Hf O O Hf Hf O O Hf O O Hf O O O O Hf Hf Hf O O O O O Hf O Hf O O O O O O O O Hf Hf O O O Hf Hf Hf O O O O O O Hf Hf O O O O Ca O O O O O U Ca O O O O O O Ca U O U O Ca U", "tags": "000101000011010100011110011110011111011001010010000110010001110111100011112121111121212121212111112212112121222211122122222112111221221212221222111111111111111111111111", "positions_angstrom": [[9.522, 5.212, 6.646], [1.116, 10.161, 7.856], [8.882, 2.516, 6.639], [1.518, 10.014, 11.984], [2.77, 6.05, 5.813], [8.212, 3.183, 12.547], [8.828, 3.955, 5.862], [6.67, 3.954, 9.212], [2.35, 8.626, 5.931], [1.227, 9.735, 6.266], [10.058, 9.531, 14.871], [0.221, 7.818, 12.595], [7.623, 1.512, 6.372], [4.64, 8.173, 10.39], [9.323, 7.994, 6.585], [3.394, 4.427, 9.374], [2.025, 3.406, 5.551], [4.542, 7.228, 9.096], [2.175, 1.933, 7.601], [2.789, 0.397, 11.337], [6.711, 9.511, 18.17], [0.807, 1.851, 9.77], [0.306, 3.178, 11.994], [5.944, 7.46, 8.278], [6.15, 8.318, 6.898], [4.1, 10.197, 11.909], [9.411, 6.957, 12.158], [10.138, 8.123, 9.632], [2.8, 0.267, 9.722], [8.635, 5.38, 8.013], [1.447, 2.0, 6.144], [7.252, 9.547, 10.91], [6.119, 2.208, 11.173], [7.587, 9.21, 16.753], [9.425, 3.978, 11.857], [1.445, 2.822, 10.922], [1.71, 0.561, 5.423], [4.251, 3.096, 9.645], [5.159, 8.295, 13.216], [3.375, 7.465, 6.381], [9.518, 6.581, 5.803], [7.494, 1.804, 11.948], [7.717, 8.217, 6.478], [4.26, 5.744, 9.718], [3.365, 7.484, 8.007], [2.111, 4.739, 6.527], [1.439, 8.372, 11.704], [8.258, 4.146, 8.988], [6.875, 0.624, 7.538], [3.033, 4.495, 7.822], [9.944, 7.774, 8.091], [9.639, 5.393, 12.619], [8.5, 1.302, 10.762], [5.924, 9.937, 6.99], [8.842, 2.826, 8.237], [9.778, 9.633, 10.047], [4.935, 7.755, 5.926], [0.576, 4.932, 7.025], [10.242, 9.147, 5.897], [1.182, 7.974, 10.153], [8.296, 10.326, 10.032], [5.786, 2.661, 9.65], [5.98, 1.523, 8.53], [9.25, 7.102, 10.562], [4.29, 8.549, 11.921], [9.076, 4.322, 10.345], [1.136, 6.233, 17.016], [1.67, 0.915, 8.754], [10.326, 1.927, 6.267], [8.086, 10.448, 8.383], [2.076, 4.19, 10.313], [2.847, 7.811, 12.196], [10.686, 7.879, 18.697], [8.661, 2.036, 20.654], [1.683, 5.551, 24.332], [3.453, 8.617, 20.159], [8.688, 6.996, 22.802], [10.428, 10.989, 19.36], [6.721, 1.77, 18.725], [10.446, 2.922, 19.741], [10.607, 4.952, 19.414], [1.74, 2.161, 20.64], [6.932, 3.161, 22.326], [10.466, 9.09, 20.314], [1.677, 3.108, 24.269], [9.945, 6.711, 15.113], [3.432, 4.404, 23.908], [1.735, 7.299, 20.684], [6.933, 4.411, 23.912], [5.042, 0.828, 16.565], [5.186, 10.802, 24.329], [3.532, 3.092, 20.206], [10.43, 8.403, 22.311], [1.666, 6.221, 18.927], [1.03, 10.08, 17.04], [5.233, 9.722, 20.284], [1.821, 11.147, 18.531], [8.523, 0.812, 18.604], [6.936, 11.13, 22.515], [8.689, 10.808, 24.326], [5.118, 10.98, 18.583], [3.436, 5.875, 22.517], [3.469, 9.828, 18.423], [6.803, 8.51, 20.148], [10.433, 11.13, 22.505], [3.008, 4.798, 19.314], [3.431, 3.154, 22.321], [1.985, 8.53, 15.258], [5.186, 1.745, 22.806], [10.436, 9.657, 23.895], [1.684, 1.742, 22.794], [10.425, 3.157, 22.315], [1.228, 2.558, 18.183], [8.471, 9.71, 20.108], [8.727, 7.216, 20.564], [8.684, 3.115, 24.278], [5.186, 6.993, 22.805], [9.232, 2.571, 18.17], [3.438, 9.656, 23.899], [6.946, 8.409, 22.32], [3.44, 8.402, 22.316], [3.438, 11.126, 22.508], [5.18, 5.554, 24.337], [3.19, 3.277, 15.911], [6.671, 5.094, 14.599], [1.686, 8.36, 24.264], [3.717, 1.96, 18.547], [4.93, 5.824, 18.955], [0.363, 8.056, 16.487], [8.696, 8.365, 24.277], [6.935, 5.881, 22.523], [8.37, 10.661, 16.696], [8.684, 1.749, 22.8], [1.685, 6.988, 22.798], [6.871, 3.053, 20.272], [5.179, 3.111, 24.282], [7.986, 4.653, 19.828], [5.191, 8.361, 24.275], [8.686, 5.559, 24.333], [10.435, 5.875, 22.512], [5.116, 7.194, 20.685], [6.941, 9.658, 23.905], [10.432, 4.405, 23.904], [1.687, 10.802, 24.319], [6.737, 6.929, 18.76], [8.488, 5.296, 17.201], [8.162, 7.275, 13.098], [7.153, 9.24, 13.119], [1.837, 9.874, 20.311], [6.668, 8.834, 15.519], [5.184, 4.668, 17.365], [3.032, 10.98, 14.655], [6.76, 2.772, 16.082], [4.968, 2.937, 16.157], [8.609, 1.838, 15.003], [0.434, 1.725, 15.008], [2.541, 1.935, 11.756], [3.477, 7.234, 18.615], [5.148, 1.873, 20.724], [9.316, 4.051, 15.067], [5.291, 4.351, 20.236], [0.797, 3.676, 16.248], [8.761, 6.179, 18.798], [8.729, 8.069, 17.084], [8.334, 5.769, 14.851], [7.352, 0.961, 13.295], [4.406, 9.171, 15.242], [1.242, 10.428, 14.697]]}, "run_times": ["melt and quench of 2 cells with the learned potential PET-MAD, 64 runs (168 atoms): 3,967 to 7,503 s each on 4 vCPUs (AMD EPYC).", "r²SCAN relaxation, 128 runs (168 atoms): 435 to 2,648 s each on 16 vCPUs (AMD EPYC, Intel Xeon).", "HSE06 single point, 4 runs (168 atoms): 721 to 2,052 s each on 16 vCPUs (AMD EPYC, Intel Xeon)."]}